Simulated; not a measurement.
{"formula": "Mn2ZrGe4O12", "space_group": "P4/nbm", "property": "effective masses", "method": {"name": "r²SCAN+U without spin–orbit coupling or phonons, as the bare bands' conductivity masses, averaged over each edge's carriers at 300 K", "program": "The DFT code and BoltzTraP2 26.3.1"}, "notes": ["A carrier's mass is the harmonic mean over directions.", "The distance to the next band is the least at one k-point, among the states within 0.1 eV of the edge.", "The moments are held in their order, which a real crystal may have lost at 300 K. Another order, even of nearly the same energy, can halve or double a heavy mass.", "These masses can depend strongly on the U, and with the same U two codes differed by a quarter in one of our tests. Real carriers in such a crystal may hop as small polarons, which are left out.", "The remaining notes are on the crystal's structure and ground state.", "In our tests on oxides of divalent Mn or Ni, the gap in r²SCAN with a U was mostly too narrow, by up to 1.8 eV.", "r²SCAN+U can choose the wrong magnetic order, or give one to a crystal that really has none."], "caution": "Some of these results are doubtful; see the notes after them.", "structure": {"origin_choice": 2, "cell": {"a": 9.684, "c": 4.866}, "sites": [["Mn", "4e", 0, 0, 0], ["Zr", "2a", 0.25, 0.25, 0], ["Ge", "8l", 0.5165, 0.25, 0.5], ["O", "8m", 0.1264, 0.8736, 0.3361], ["O", "16n", 0.073, 0.1683, 0.2374]], "relaxed_in": "r²SCAN+U (U = 1.7 eV on Mn)", "starting_structure": "a calculated one from the Open Quantum Materials Database"}, "values": {"electron_mass_mₑ": 0.41, "electron_density_of_states_mass_mₑ": 0.4, "effective_density_of_conduction_states_at_300_K_per_cm3": 6.4e+18, "conduction_bottom_at": "Γ", "distance_to_the_next_conduction_band_of_its_spin_eV": 0.45, "hole_mass_mₑ": 13, "hole_masses_by_direction_mₑ": {"in the ab plane": 14, "along c": 11}, "hole_density_of_states_mass_mₑ": 9.6, "effective_density_of_valence_states_at_300_K_per_cm3": 7.5e+20, "valence_top_at": "Γ", "distance_to_the_next_valence_band_of_its_spin_eV": 0.0}, "ground_state": {"method": "r²SCAN+U", "program": "dft", "energy_above_hull_meV_per_atom": 0, "magnetic_order": "antiferromagnetic"}, "notes_on_the_results": {"on_the_method": {"known_error": "We have no test on magnets or on bands as narrow as its holes', whose masses depend strongly on the functional and the U, and whose real carriers often hop as small polarons."}}, "run_times": {"this_property": ["r²SCAN+U single point with band energies, 6 runs (38 atoms, 80 k-points, spin-polarised): from 39 s (bands at 28 k-points) to 3.7 min (bands at 320 k-points) on 16 vCPUs (AMD EPYC), summing to 10 min.", "BoltzTraP2, band interpolation and Boltzmann transport (38 atoms, 6 bands, 259 irreducible k-points): 10 s on 4 vCPUs (AMD EPYC).", "Together these used 2.7 vCPU-hours."]}}